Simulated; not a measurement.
{"formula": "UTiF7", "space_group": "P2_1", "property": "refractive index and optical absorption", "method": {"name": "r²SCAN+U by independent particles, moved to HSE06's gap, without excitons, local fields, phonons or spin–orbit coupling", "program": "dft", "known_error": "We have no test on magnets, and in our tests on 54 other crystals with direct gaps over 1.2 eV, it missed the refractive index measured below the gap by 3% on average."}, "notes": ["Spin–orbit coupling, which is left out, splits a partly filled f shell, and may change the gap and this spectrum markedly.", "HSE06 can hold up moments and open a false gap in a compound that is really a metal, as many with one d electron or a mixed valence are.", "The onsets share the error of HSE06's gap. We have no test on such magnets, and in our tests on four magnetic dioxides of actinides HSE06 missed the measured gap by 0.3 eV on average.", "Coordinates of k are in the reciprocal axes of the conventional cell.", "The remaining notes are on the crystal's structure and ground state.", "The ground state's moments on uranium are the spins alone, without the orbital moments that spin–orbit coupling brings. The real moments on uranium, and their order, may be quite different, or they may vanish.", "In our tests on five chlorides and bromides, the gap in r²SCAN with a U was up to 1.5 eV too narrow. We have tested no fluoride, whose gap may be several eV too narrow.", "r²SCAN+U can choose the wrong magnetic order, or give one to a crystal that really has none."], "caution": "The crystal's structure or ground state is in some doubt; see the notes after the results.", "structure": {"cell": {"a": 5.968, "b": 5.783, "c": 8.191, "beta": 101.35}, "sites": [["U", "2a", 0.1636, 0, 0.1982], ["Ti", "2a", 0.312, 0.0061, 0.7276], ["F", "2a", 0.0563, 0.7768, 0.7098], ["F", "2a", 0.0513, 0.6868, 0.0184], ["F", "2a", 0.0943, 0.2747, 0.7122], ["F", "2a", 0.276, 1.0019, 0.4908], ["F", "2a", 0.3567, 0.0107, 0.9652], ["F", "2a", 0.4415, 0.2615, 0.2522], ["F", "2a", 0.4368, 0.7396, 0.2649]], "relaxed_in": "r²SCAN+U (U = 1 eV on uranium and 1.4 eV on Ti)", "starting_structure": "a guess, made by putting other elements into another crystal's structure, and relaxing or resizing it with learned potentials"}, "values": {"refractive_index_at_long_wavelengths": 1.59, "electronic_permittivity": 2.54, "refractive_index_at_589_nm": 1.71, "refractive_index_at_589_nm_by_polarisation": {"perpendicular to the ab plane": 1.6, "along b": 1.75, "along a": 1.78}, "birefringence_at_long_wavelengths": 0.035, "birefringence_at_589_nm": 0.18, "abbe_number": null, "onset_of_direct_absorption_at_1_per_μm_eV": 2.37, "onset_above_band_gap_eV": 0.03, "onset_of_direct_absorption_at_10_per_μm_eV": 2.42, "direct_absorption_at_589_nm_per_μm": 0, "efficiency_of_an_ideal_solar_cell_0.5_μm_thick_by_direct_absorption_percent": 12.6}, "ground_state": {"method": "r²SCAN+U", "program": "dft", "energy_above_hull_meV_per_atom": 0, "magnetic_order": "ferromagnetic", "kind_of_order_is_decided_in_this_method": false}, "notes_on_the_results": {"notes": ["Every transition is moved up by 1.44 eV, which makes the least direct gap 2.37 eV, as in HSE06. The band gap in HSE06 is 2.34 eV, and without phonons nothing is absorbed between the two.", "The transition across r²SCAN+U's least direct gap, at the zone-boundary point k = (0.5, 0.5, 0), is weak: its Kane energy 2|p|²/m is 0.03 eV, as a mean over polarisations. Several states lie at each end, and the Kane energy is summed over those at one end. No transition at that point up to 3.0 eV higher has a mean Kane energy of 1 eV. But absorption is strong just above that gap, so the transition across the least direct gap doesn't describe the edge.", "The polarisations' onsets lie close together: their spread, from where one reaches 1 per μm to where all do, is 0.07 eV.", "Up to 9 eV, the mean ε₂, smoothed by 0.1 eV, has 5 peaks, of which the lowest in energy and the most prominent are 1.3 at 2.5 eV, 0.23 at 3.6 eV, 0.27 at 4.7 eV and 0.45 at 6.4 eV.", "The mean index rises by 0.1316 from 656 to 486 nm, for an Abbe number of 5.4, which doesn't count, since the crystal absorbs at or near those wavelengths.", "Sunlight (AM1.5G) offers 8.3 mA/cm² above the band gap of 2.34 eV, of which a film 500 nm thick on a mirror, with no reflection at its front, absorbs 6.7. With only the radiative loss of a perfect absorber with that gap, a film's efficiency would be 12.6%. That is as uncertain as the absorption near the edge.", "The shift exceeds the gap that it corrects, so the strength of the absorption near the edge is uncertain. Where that absorption is strong, the index is uncertain too, even at long wavelengths. In a magnet one shift for all transitions is crude, and those within an ion's own shell, which colour many such crystals, are missing. With uranium, spin–orbit coupling could lower the edge by anything from almost nothing to about 1.2 eV, and no value from this spectrum is corrected for that. If p, d or f levels of uranium form a band edge, spin–orbit coupling mixes them, which can brighten a weak or forbidden transition, though not one that parity forbids. r²SCAN+U misplaces the f levels of uranium, so the transitions from or to them are unreliable.", "The remaining notes are on the crystal's structure and ground state.", "The magnetic order is undecided, since the lowest states are too close to rank with confidence."]}, "run_times": {"this_property": ["HSE06 single point with band energies, 2 runs (18 atoms, 24 k-points, bands at 4 k-points, spin-polarised): 7.1 to 15 min each on 16 vCPUs (Intel Xeon).", "PBEsol+U single point, 2 runs (18 atoms, 12 k-points, spin-polarised): 29 to 88 s each on 4 vCPUs (Intel Xeon).", "PBEsol+U search for the lowest filling of the orbitals (18 atoms, 12 k-points, spin-polarised, light settings): 3.2 min on 4 vCPUs (Intel Xeon).", "r²SCAN+U single point with independent-particle optics, 2 runs (18 atoms, 160 k-points, spin-polarised): 5.2 min (1 k-point for the optics, 58 empty bands) and 34 min (92 empty bands, k·p interpolation between the k-points) on 16 vCPUs (Intel Xeon).", "Together these used 17 vCPU-hours."]}}